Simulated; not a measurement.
{"formula": "MnFe2Zn6", "space_group": "C2/m", "property": "magnetic moments under pressure", "method": {"name": "r²SCAN, from cells of slightly less and more volume with the shape and atoms relaxed, at 0 K", "program": "dft", "known_error": "In our tests of r²SCAN on three strongly magnetic metals, the net moment's fall with pressure was within 12% of the measured one in two of them, but three times too small in YFe₂, and in 29 crystals whose d ln m/d ln V was 1 or more, another meta-GGA found no magnetic order in half, and typically differed by a factor of two in the rest."}, "notes": ["The remaining notes are on the crystal's structure and ground state.", "r²SCAN puts the magnetic metals Cr, Fe and Co too low in energy beside many of their compounds, so one that has been made can seem unstable, most of all where that element is among its competing phases.", "r²SCAN can give a metal moments that are too large, or that the real one lacks, and can choose the wrong order."], "structure": {"cell": {"a": 9.069, "b": 4.194, "c": 7.774, "beta": 125.24}, "sites": [["Mn", "2a", 0, 0, 0], ["Fe", "4i", 0.2239, 0, 0.9017], ["Zn", "4i", 0.1065, 0, 0.4401], ["Zn", "4i", 0.3334, 0, 0.3192], ["Zn", "4i", 0.4412, 0, 0.7815]], "relaxed_in": "r²SCAN", "starting_structure": "a calculated one from the Alexandria database"}, "values": {"log_moment_slope_with_log_volume": 0.54, "hydrostatic_bulk_modulus_GPa": 109}, "ground_state": {"method": "r²SCAN", "program": "dft", "energy_above_hull_meV_per_atom": 60, "magnetic_order": "ferromagnetic"}, "notes_on_the_results": {"notes": ["With 2% less and more volume (steps of 0.02 in ln V), and the shape and atoms relaxed, in the same magnetic order, the pressure changes by +2.29 and −2.07 GPa, which is a bulk modulus of 109 GPa. Each 1% of volume changes a by 0.34%, b by 0.26% and c by 0.42%, and the angles too.", "The integral of the spin density's size, which is 1.11 μB per atom, changes by −1.09% when squeezed and by +1.07% when stretched, so d ln m/d ln V is 0.54. The net moment changes by −0.084 and +0.081 μB per formula unit."]}, "run_times": {"this_property": ["r²SCAN relaxation in a fixed cell, 9 runs (9 atoms, 768 k-points, spin-polarised): from 18 s (2 steps) to 1.7 min (4 steps) on 16 vCPUs, summing to 7.1 min."]}}